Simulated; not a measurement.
{"series": "on bare amorphous InGaZnO₄: SiH₂L₂ dissociates at its bond to L", "what_changes": "the ligand L", "about": "These values are gathered from the members' own records, and the series may have further members that aren't given here. A pair of members is compared in the methods that have both. The methods disagree on it if two put it in opposite orders, each by more than any stated margin, and it's otherwise too close to tell if one is within that margin. Signs are counted likewise. A percentage is null where the mean size is within the margin. Agreement between methods doesn't show that they're right.", "quantities": [{"quantity": "the reaction energy, in eV", "methods_and_checks": ["Plane-wave PAW DFT on slabs in VASP 6.6.1, with no zero-point terms. A learned potential proposed the structures, r²SCAN+rVV10 converged them, and any other method is a single point on those. This sort of step missed our check against measurements. Against 2 measured activation energies of water's and methanol's sticking on Si(001), with zero-point terms added, r²SCAN+rVV10 was off by 0.45 eV on average (123% of their mean size), and too low in each. On the same structures the error was 0.27 eV (74%) in HSE06-D3(BJ), 0.33 eV (92%) in rev-vdW-DF2, 0.15 eV (40%) in RPBE. An apparent activation energy of sticking is only a rough measure of the saddle's energy from the gas. No precursor was checked. These checks, and any counts of repeated searches, are from calculations in our DFT code, another code. On our DFT code's structures for 81 cases, VASP's barriers and energies differed from that code's by a mean 0.016 eV in r²SCAN+rVV10 (1.4% of their mean size), by 0.009 eV or less in HSE06-D3(BJ) and RPBE (under 1%), and by 0.031 eV in rev-vdW-DF2 (3%). In the 38 quickest of 64 cases that were repeated whole, r²SCAN+rVV10's values differed by a median 0.013 eV (1%). But three of those searches ended with another path or site, and had values up to fourfold, or 1.5 eV, apart. RPBE has no dispersion term, so can put a state that dispersion binds, as it does a large adsorbed molecule, far too high. The methods' agreement is therefore also counted without it."], "members": [{"member": "Cl", "note": "Its own record lists a doubt. A deeper minimum, in which a bond had already parted, isn't counted. It lies at whichever site of one amorphous patch its own search chose, so a difference from another member can be that of their sites.", "r²SCAN+rVV10": -2.94, "HSE06-D3(BJ)": -3.07, "rev-vdW-DF2": -2.56, "RPBE": -1.74}, {"member": "NEt₂", "note": "Its own record lists a doubt. It lies at whichever site of one amorphous patch its own search chose, so a difference from another member can be that of their sites.", "r²SCAN+rVV10": -3.31, "HSE06-D3(BJ)": -3.38, "rev-vdW-DF2": -2.83, "RPBE": -0.75}], "agreement": {"margin": 0.03, "all methods but RPBE": {"on_each_member's_sign": {"agree": 2, "disagree": 0}, "on_each_pair's_order": {"agree": 1, "disagree": 0}}, "all methods": {"on_each_member's_sign": {"agree": 2, "disagree": 0}, "on_each_pair's_order": {"agree": 0, "disagree": 1}}, "HSE06-D3(BJ) against r²SCAN+rVV10": {"on_each_member's_sign": {"agree": 2, "disagree": 0}, "on_each_pair's_order": {"agree": 1, "disagree": 0}, "mean_difference": -0.1, "mean_absolute_difference_as_percent_of_the_mean_size": 3.2, "mean_absolute_difference_in_changes_between_members_as_percent_of_their_mean_size": 16.2}, "rev-vdW-DF2 against r²SCAN+rVV10": {"on_each_member's_sign": {"agree": 2, "disagree": 0}, "on_each_pair's_order": {"agree": 1, "disagree": 0}, "mean_difference": 0.43, "mean_absolute_difference_as_percent_of_the_mean_size": 13.8, "mean_absolute_difference_in_changes_between_members_as_percent_of_their_mean_size": 27.0}, "RPBE against r²SCAN+rVV10": {"on_each_member's_sign": {"agree": 2, "disagree": 0}, "on_each_pair's_order": {"agree": 0, "disagree": 1}, "mean_difference": 1.88, "mean_absolute_difference_as_percent_of_the_mean_size": 60.2, "mean_absolute_difference_in_changes_between_members_as_percent_of_their_mean_size": 367.6}}}]}